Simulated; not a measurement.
{"material": "amorphous Si₅₄N₄₆ at 2.725 g/cm³", "nominal_atomic_percent": {"N": 46.0, "Si": 54.0}, "how_its_cells_were_made": "Learned potentials (NEPs) cooled 6 melts of about 100 atoms (starting temperature 3600 to 4200 K) at 6.3 to 29 K/ps, at the stated density. Of several coolings of each, the amorphous one of lowest energy was annealed by the learned potential PET-MAD. The amorphous ones were 6 from NEP89. VASP, in r²SCAN+rVV10 without spin, then relaxed each glass's atoms at 0 K. Springs hindered gas molecules from forming while it was hot. The density is an input. So fast a quench leaves far more dangling bonds than a real film has, and the composition may really crystallise or unmix.", "cell": "Number 1 of 6. One cell's values scatter about the glass's.", "atoms_in_the_cell": {"N": 46, "Si": 54}, "structure": {"method": "A learned potential's quench, last relaxed in r²SCAN+rVV10 by our DFT code.", "cubic_cell_side_angstrom": 10.961, "positions_angstrom": {"N": [[4.35, 3.45, 9.4], [1.48, 8.18, 4.48], [10.47, 6.95, 3.17], [1.27, 4.58, 10.27], [2.66, 6.9, 9.73], [1.62, 2.77, 5.02], [4.76, 9.36, 1.1], [1.05, 9.48, 9.74], [4.4, 2.52, 4.7], [2.6, 2.39, 2.54], [2.75, 5.0, 3.76], [10.38, 9.98, 4.3], [10.08, 7.67, 5.74], [9.88, 2.01, 5.13], [10.01, 5.14, 0.8], [3.33, 4.12, 6.59], [10.85, 9.22, 1.64], [2.15, 10.69, 1.4], [8.19, 4.15, 2.22], [10.82, 7.0, 9.67], [3.74, 9.43, 5.4], [6.58, 7.38, 6.3], [7.23, 2.91, 4.64], [0.28, 4.17, 2.8], [3.71, 6.76, 5.6], [7.99, 7.35, 3.97], [1.64, 6.29, 1.48], [3.7, 7.59, 2.99], [5.87, 9.09, 3.85], [6.18, 7.09, 1.86], [4.87, 5.78, 7.98], [8.43, 3.67, 7.22], [3.94, 5.55, 0.98], [5.84, 0.48, 5.6], [7.96, 9.68, 5.68], [5.8, 2.98, 7.1], [4.38, 8.25, 7.84], [9.43, 4.96, 5.08], [1.65, 8.09, 7.37], [5.4, 7.27, 10.32], [1.13, 5.79, 5.94], [4.32, 1.11, 0.25], [5.73, 2.44, 2.25], [10.38, 9.88, 7.29], [4.27, 0.26, 3.07], [2.4, 10.55, 7.57]], "Si": [[9.41, 6.58, 4.52], [9.11, 9.07, 1.07], [6.88, 10.6, 6.77], [7.46, 10.76, 0.05], [3.11, 2.57, 5.86], [3.17, 8.05, 4.52], [9.68, 9.39, 5.77], [3.06, 9.13, 7.0], [1.25, 2.83, 10.2], [5.9, 9.2, 8.34], [10.79, 1.39, 0.51], [5.16, 8.31, 2.44], [5.88, 2.23, 5.53], [5.93, 1.76, 0.6], [4.91, 10.41, 4.5], [2.83, 1.24, 7.77], [2.75, 5.34, 5.51], [0.16, 8.65, 3.34], [3.86, 10.77, 1.4], [0.82, 7.48, 5.96], [5.76, 9.0, 10.65], [10.61, 5.29, 10.03], [7.88, 7.39, 2.23], [10.38, 0.77, 3.84], [0.23, 2.64, 6.09], [7.21, 2.9, 8.2], [3.48, 2.01, 9.92], [1.29, 7.82, 9.13], [4.26, 6.97, 9.1], [7.92, 0.64, 8.75], [9.03, 9.49, 8.36], [0.78, 10.47, 8.25], [9.0, 1.32, 2.04], [1.76, 3.59, 3.49], [5.66, 5.99, 0.52], [4.58, 4.08, 7.77], [9.11, 5.16, 8.02], [0.17, 5.79, 2.11], [9.84, 3.55, 1.98], [7.05, 8.37, 4.94], [5.95, 3.76, 10.19], [0.57, 1.84, 8.21], [8.23, 5.51, 1.05], [3.1, 6.08, 2.42], [9.24, 7.9, 10.01], [5.0, 6.94, 6.7], [4.24, 1.99, 3.09], [7.72, 7.56, 7.94], [0.79, 10.13, 0.42], [2.42, 5.72, 0.04], [7.29, 2.83, 2.88], [1.38, 1.11, 2.25], [10.71, 4.88, 6.37], [8.7, 3.39, 5.46]]}}, "density": {"method": "It's an input.", "g_per_cm3": 2.73}, "pressure": {"method": "The static pressure at that density, in r²SCAN+rVV10 by our DFT code.", "known_error": "It was within 1.5 GPa of VASP's in 19 films. It depends on the quench, and isn't a prediction of a deposited film's stress.", "gpa": -3.4}, "thermal_conductivity": {"method": "Calculated by the harmonic theory of Allen and Feldman, in r²SCAN+rVV10 without spin, by our plane-wave PAW DFT code. That relaxed the cell's atoms again at its volume, to 0.003 eV/Å, and found its force constants by perturbation theory, at 500 eV and the k-point (¼, ¼, ¼). They were interpolated to 4×4×4 wavevectors, with the long-ranged forces of the Born charges. A mode's diffusivity sums its couplings to the others by the heat flux, and we gave that sum's delta function a Gaussian's standard deviation of 1.5 meV, which is four spacings of the lower half of the modes. The modes have Bose–Einstein statistics, and the structure is frozen at every temperature. Anharmonicity, the long free paths of sound waves, any electrons' heat and a film's interfaces are left out.", "known_error": "It failed its check, and can read far too low. For 17 films of silicon nitride, silicon and carbon at room temperature, it gave a median 0.7 of the measured value, and 0.4 to 1.0 for eight in ten. It told them apart no better than one constant does. Hydrogenated silicon came out at a third of the measured value, and a bulk diamond-like carbon at under a tenth. Three carbon films read 0.8 to 1.5 at room temperature, and 0.4 to 0.9 at 100 K.", "cautions": ["Some of these results are doubtful; see the notes after them."], "at_300_k_w_per_m_k": 1.08, "along_x_y_and_z_at_300_k_w_per_m_k": [1.09, 1.02, 1.12], "by_temperature_w_per_m_k": {"100 K": 0.443, "150 K": 0.691, "200 K": 0.867, "250 K": 0.991, "300 K": 1.08, "400 K": 1.19, "500 K": 1.26, "600 K": 1.3}, "notes_on_the_results": {"cautions": ["In this cell, halving or doubling the Gaussian changes the value at 100 K by 14%."]}}, "dielectric_response": {"method": "Perturbation theory in r²SCAN+rVV10 by our DFT code, on a shifted 2×2×2 mesh, with the ions' part from the harmonic modes at Γ. One soft mode can dominate that part in a cell.", "known_error": "These weren't checked against measurements, and defect levels in a quenched cell's gap can inflate them. In 16 cells the electronic constant was a median 7% above that of a method in VASP, and the static one 11%.", "electronic_dielectric_constant": 7.57, "static_dielectric_constant": 12.4, "mean_born_charges_e": {"N": -2.93, "Si": 2.5}}, "run_times": ["r²SCAN+rVV10 relaxation, perturbation theory with a field and Allen–Feldman sums in our DFT code (100 atoms): 761 s on 16 vCPUs (AMD EPYC)."]}